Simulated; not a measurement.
{"formula": "MgAgZn4", "space_group": "F-43m", "property": "plasma frequency and Fermi velocity", "method": {"name": "r²SCAN", "program": "The DFT code and BoltzTraP2 26.3.1", "known_error": "In our tests on 28 metals, its plasma frequencies missed the measured ones by 13% in the median and were mostly too high, most of all in the magnets Fe and FeSn, at 1.7 and 2.6 times the measured."}, "notes": ["BoltzTraP2 interpolated the bands from 84 irreducible k-points. The sums over the Fermi surface are at 300 K, without spin–orbit coupling. The plasma frequency is Drude's, unscreened. All electrons are taken to have one mean free path λ, which isn't calculated. Correlations that make electrons heavier are left out."], "values": {"plasma_frequency_eV": 6.31, "rms_fermi_velocity_1e5_m_per_s": 9.82, "resistivity_times_mean_free_path_1e-16_ohm_m2": 12.9}, "structure": {"cell": {"a": 7.176}, "sites": [["Mg", "4a", 0, 0, 0], ["Ag", "4c", 0.25, 0.25, 0.25], ["Zn", "16e", 0.6249, 0.6249, 0.6249]], "relaxed_in": "r²SCAN", "starting_structure": "a calculated one from the Alexandria database"}, "ground_state": {"method": "r²SCAN", "program": "dft", "energy_above_hull_meV_per_atom": 0, "magnetic_order": "none"}, "notes_on_the_results": {"notes": ["On their own k-mesh, these sums have 0.24 states per eV and atom at the Fermi level."]}, "run_times": {"this_property": ["r²SCAN single point with band energies, 3 runs (6 atoms, 8×8×8 k-mesh): from 9 s (bands at 35 k-points) to 34 s (bands at 320 k-points) on 4 vCPUs (AMD EPYC), summing to 58 s.", "BoltzTraP2, band interpolation and Boltzmann transport, 2 runs (6 atoms, 3 bands): 8 s (84 irreducible k-points) and 9 s (35 irreducible k-points) on 4 vCPUs (AMD EPYC).", "Together these used 5.0 vCPU-minutes."]}}